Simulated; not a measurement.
{"formula": "Nb4InSnC2", "space_group": "P-6m2", "property": "relaxed structure and formation energy", "method": {"name": "r²SCAN", "program": "dft", "known_error": "On alloys and other crystals with few anions or none in our tests, it missed measured formation enthalpies by 0.05 eV per atom and volumes by 1.5% on average. Its competing phases and elements may have used any of our builds. Put on one zero, their energies agreed within 0.13 meV per atom in nine of ten, but about one magnetic run in fifty ended in another state."}, "notes": ["A learned potential took the relaxation's first steps, and DFT finished it. No distortion of lower symmetry was looked for, except any that an order of spins or orbitals brings, so the crystal may be unstable against one.", "The values with spin–orbit coupling rest on a further run, with no atom moved. All the others leave it out.", "The hull is built from a list of measured and predicted phases of these elements, in the same method. Most of those were relaxed by a learned potential and then loosely by DFT, which in a few left the potential's cell as it was.", "In our tests the cohesive energies of 22 transition metals missed by 0.4 eV per atom on average, and a compound carries its elements' errors in proportion.", "The states at the Fermi level are averaged over about 0.1 eV.", "A label such as Nb1 counts that element's sites, in the structure's order.", "Our list of phases has no other structure of this formula, so none was compared.", "r²SCAN puts grey tin, the reference for Sn, about 0.1 eV per atom too far below white tin, the metal (against the real difference in Mehl et al., arXiv:2010.07168). So a metal's formation energy can be about 0.1 eV too high for each Sn atom, as our fit to measured intermetallics also finds, with a wide scatter. That changes its energy above the hull only where elemental Sn is a competing phase."], "structure": {"cell": {"a": 3.218, "c": 14.137}, "sites": [["Nb", "2g", 0, 0, 0.3355], ["Nb", "2h", "1/3", "2/3", 0.1699], ["In", "1a", 0, 0, 0], ["Sn", "1d", "1/3", "2/3", 0.5], ["C", "2i", "2/3", "1/3", 0.2519]], "relaxed_in": "r²SCAN", "before_relaxation": {"source": "a calculated one from the Open Quantum Materials Database", "space_group": "P-6m2", "cell": {"a": 3.231, "c": 14.206}, "sites": [["Nb", "2g", 0, 0, 0.3358], ["Nb", "2h", "1/3", "2/3", 0.1691], ["In", "1a", 0, 0, 0], ["Sn", "1d", "1/3", "2/3", 0.5], ["C", "2i", "2/3", "1/3", 0.2516]]}}, "values": {"formation_energy_eV_per_atom": -0.499, "energy_above_hull_meV_per_atom": 6, "cohesive_energy_eV_per_atom": 6.33, "band_gap_eV": 0.0, "states_at_fermi_level_per_eV_per_atom": 0.45, "unenhanced_sommerfeld_coefficient_mJ_per_K2_per_mol_of_atoms": 1.07, "density_g_per_cm3": 8.24, "volume_Å3_per_atom": 15.85, "magnetic_order": "none", "formation_energy_with_spin_orbit_eV_per_atom": -0.501, "band_gap_with_spin_orbit_eV": 0.0, "states_at_fermi_level_with_spin_orbit_per_eV_per_atom": 0.45, "dimensions_of_bonding": 3, "is_polar": false, "nearest_neighbours_Å": {"Nb–C": 2.19, "Nb–Sn": 2.98, "Nb–In": 3.04}, "neighbours": {"Nb1": "3 C at 2.20 Å, 3 Sn at 2.98 Å and 9 Nb (3 at 2.99 and 6 at 3.22 Å)", "Nb2": "3 C at 2.19 Å, 9 Nb (3 at 2.99 and 6 at 3.22 Å) and 3 In at 3.04 Å", "In": "6 Nb at 3.04 Å and 6 In at 3.22 Å [anticuboctahedron]", "Sn": "6 Nb at 2.98 Å and 6 Sn at 3.22 Å [anticuboctahedron]", "C": "6 Nb (3 at 2.19 and 3 at 2.20 Å) [CNb₆ octahedron, angles 86 to 95°]"}, "lowest_mixture_of_other_formulas": [{"formula": "Nb2InC", "space_group": "P6_3/mmc", "share_of_atoms": 0.5, "formation_energy_eV_per_atom": -0.525, "structure_is_from": "the Materials Project"}, {"formula": "Nb2SnC", "space_group": "P6_3/mmc", "share_of_atoms": 0.5, "formation_energy_eV_per_atom": -0.486, "structure_is_from": "the Materials Project"}], "energy_above_that_mixture_meV_per_atom": 6}, "notes_on_the_results": {"notes": ["Through its 3 C, each Nb shares edges with 3 Nb, and corners with 9 Nb (Nb–C–Nb 94 to 180°). That count leaves out In and Sn.", "The formation energy is relative to bcc Nb, tetragonal In, grey Sn and graphite.", "No lower state came from starting with parallel spins."]}, "run_times": {"relaxation_and_ground_state": ["The learned potential PET-MAD, first guess at the structure, which DFT may not use (8 atoms): 12 s on 4 vCPUs (Intel Xeon).", "r²SCAN single point, 5 runs (8 atoms): from 8 s (98 k-points, spin-polarised) to 17 s (900 k-points) on 4 vCPUs (AMD EPYC), summing to 60 s.", "r²SCAN relaxation (8 atoms, 432 k-points, 5 steps): 19 s on 4 vCPUs (AMD EPYC).", "r²SCAN relaxation (8 atoms, 900 k-points, 5 steps): 12 s on 16 vCPUs (AMD EPYC).", "r²SCAN single point with band energies (8 atoms, 432 k-points, bands at 150 k-points): 27 s on 4 vCPUs (AMD EPYC).", "r²SCAN single point with density of states (8 atoms, 162 k-points, 1,296-point k-mesh for the density of states): 18 s on 4 vCPUs (AMD EPYC).", "r²SCAN+SOC single point with density of states (8 atoms, 162 k-points, 1,296-point k-mesh for the density of states): 17 s on 16 vCPUs (AMD EPYC).", "Together these used 17 vCPU-minutes."]}}